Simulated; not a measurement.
{"formula": "Pt2NiGe", "space_group": "Fmmm", "property": "band gap", "method": {"name": "HSE06, without phonons or spin–orbit coupling, but for the values that name the coupling", "program": "dft", "known_error": "In our tests HSE06 closed several narrow gaps, of up to 0.3 eV, and an optical one of 0.75 eV. A zero can also be false where the real crystal has a lower symmetry."}, "structure": {"cell": {"a": 7.365, "b": 7.681, "c": 7.848}, "sites": [["Pt", "8f", 0.25, 0.25, 0.25], ["Pt", "8g", 0.1965, 0, 0], ["Ni", "8h", 0, 0.3024, 0], ["Ge", "8i", 0, 0, 0.2661]], "relaxed_in": "r²SCAN", "starting_structure": "a calculated one from the Materials Project"}, "values": {"band_gap_eV": 0.0, "band_gap_with_spin_orbit_eV": 0.0}, "ground_state": {"method": "r²SCAN", "program": "dft", "energy_above_hull_meV_per_atom": 16, "band_gap_eV": 0.0, "band_gap_with_spin_orbit_eV": 0.0, "magnetic_order": "none"}, "notes_on_the_results": {"notes": ["The valence and conduction bands overlap, by at least 0.55 eV.", "When HSE06 is made self-consistent with spin–orbit coupling, any gap is still under 0.05 eV."]}, "run_times": {"this_property": ["HSE06 single point with band energies (8 atoms, 5×5×5 k-mesh, bands at 10 k-points): 2.3 min on 16 vCPUs (AMD EPYC).", "HSE06+SOC single point with band energies (8 atoms, 5×5×5 k-mesh, bands at 3 k-points): 6.3 min on 16 vCPUs (Intel Xeon).", "Together these used 2.3 vCPU-hours."]}}